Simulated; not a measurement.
{"subject": "A step of wet etching: the Sn–O bond of Sn(CH₃)₂(OH)–OSn(OH)₂CH₃, attacked in water by HF with H₃O⁺, with 3 further water molecules", "context": "The cluster is a free molecule that stands for one site of a tin-oxo resist, with no lattice to hold it. A metal starts with at most four neighbours here, fewer than it has in many solids, and so may react far more easily than its film. Its levels include its uptake of water, which is taken to be fast, so they aren't like for like with a nonmetal's. It can take up only the case's own few waters, which it shares with any second metal, so it may still have too few. The etchant is met in acidified HF. Clusters and etchants are crossed systematically, so this needn't be a workable etch, and one step's rate isn't a film's etch rate.", "cluster_smiles": "[CH3][Sn]([OH])([OH])[O:2][Sn:1]([CH3])([CH3])[OH]", "etchant_smiles": "[FH:3].[OH3+]", "numbered_atoms": "1 is the centre, 2 leaves it, and 3 or an atom like it attacks. Protons on N, O, S and halogens are free to move, so the names are of the starting forms.", "total_charge": 1, "method": {"search": "A learned potential (OrbMol-v2), with a correction for the solvent that we fitted to DFT, searched at random for the complexes, intermediates and saddles, with protons passing directly or by way of the other molecules. It kept only paths on which the named etchant breaks the named bond, though a water may bind the centre too, and which leave the cluster's other bonds whole. So an attack by another of the molecules, on another bond or on a capping group may be faster. It also left out structures with a further bridge to a metal, which can be much lower. Most of that search ran on a quicker network that we taught to copy the potential, which then refined the lowest. A second search tried more of the waters on each metal, and other ways of sharing them and their protons, at the minima and saddles of the likelier paths, and a third did so again at those that then seemed to decide the barrier. DFT converged those that seemed clearly lower, and ωB97M-V chose among them. B3LYP-D4 binds each of a metal's ligands about 10 kJ/mol more weakly than ωB97M-V. That, and its liking for H₃O⁺, were then allowed for in choosing those forms, the paths and the side wells. All structures are closed shells, so no path by way of radicals, or of the solid's own electrons and holes, was searched.", "structures_and_vibrations": "B3LYP-D4 in PySCF, in a C-PCM continuum of water with SMD's radii (but at least 2 Å for metals), then converged the lowest candidates, followed each saddle downhill to both its ends by relaxations in short steps, and gave the vibrations, by differences of its forces. Its basis is def2-SVP on H to F, and def2-TZVP on heavier atoms without the main groups' f functions, with diffuse functions on N, chalcogens and halogens. Every structure, vibration and energy here is from DFT or beyond. ", "energies": "Final energies are single points by PySCF, in the def2-TZVPD basis with density fitting, in SMD's continuum of water at 25 °C, with SMD18's radii for Br and I and at least 2 Å for each metal. Elements past Kr have def2's scalar-relativistic core potentials, and there is no other relativity, no spin–orbit coupling and no counterpoise correction. The second continuum is C-PCM, with 1.2 times the van der Waals radii (1.32 Å for H, and at least 2.4 Å for metals) and no surface tensions. The values in a vacuum are on the same structures. There most ions with two or more negative charges don't bind their last electrons, which only the basis holds in. CCSD(T) is a composite estimate of its basis limit in a vacuum, with ωB97M-V's solvation energy added: Hartree–Fock in quadruple zeta, MP2's correlation extrapolated from triple and quadruple zeta (both by PySCF), and Psi4's DLPNO-CCSD(T) less its local MP2 in triple zeta, with its normal cut-offs, but for a tight one on pairs and looser ones on triples. The bases are jun-cc-pV(n+d)Z for H, B to F and Al to Cl, cc-pwCVnZ for the d block, and aug-cc-pwCVnZ less its highest diffuse shell for the heavier p block, with core potentials from Cu on. The d block's outer cores and the heavier p block's d shells are correlated, and other cores are frozen. On 14 small reactions of ours, the local approximation was 0.014 eV (0.6% of their mean size) from canonical CCSD(T) on average, and at most 0.04 eV (3%), and bound every complex a little too weakly.", "charges_and_bond_orders": "Charges, Wiberg's bond orders (both in intrinsic atomic orbitals) and frontier levels are ωB97M-V's in SMD. Atoms are numbered by their lines in that point's own structure, and angles are in degrees.", "free_energies": "A free energy adds to each method's energy the zero-point and thermal terms of a rigid rotor and harmonic oscillator, with Grimme's free-rotor entropy for soft modes, at 1 mol/L. Each state is the lowest arrangement that was found for it, with no symmetry number or entropy of conformers, so values are for one bond. Changes of conformer and of hydrogen bonds, the moves of protons away from an intermediate's centre or within the reactants' and products' complexes, and a metal's uptake of water are all taken to be fast.", "barriers_and_rates": "The barrier is the largest rise in free energy along the path, from the separate reactants, their complex, or any intermediate that is reached before that rise's top. B3LYP-D4, with estimated thermal terms, judges which minima off the path are so reached. But where such a minimum seemed deep enough to raise the barrier, and its way in lay within about 30 kJ/mol of that top, ωB97M-V at 25 °C settles it for all methods. Every method's barrier is along the path that is lowest by ωB97M-V, which needn't be its own lowest. Rates are Eyring's, with no tunnelling or recrossing. The continuum is that of pure water at 25 °C at every temperature, which is a rough stand-in for a hot or concentrated bath, and its own entropy is counted in the energy. Bringing molecules together costs a gas's entropy here, so a barrier from the separate reactants probably grows too fast with temperature, by roughly 15 kJ/mol in 100 K, and these rates give no reliable activation energy."}, "known_errors": "These calculations missed their check against measurements, in every method. On 31 measured rates of molecules in water, ωB97M-V's barriers are 13 kJ/mol (17%) off on average, which is over a hundredfold in rate. It orders 49 of 53 clearly different pairs of molecules' rates rightly, but its differences are about as far off as the measured ones are large. Against 19 etch rates of Si, Ge and their compounds, each taken as one site's barrier, it's 27 kJ/mol (30%) off, and orders only 16 of 21 clear pairs rightly, so it doesn't predict selectivities. Its 22 activation energies are 30 kJ/mol (51%) too low on average. No molecule tested an oxidation, fluoride's attack on Si, or any bond of Si or Ge but Si–O, and nothing tested HfO₂, ZrO₂, a low-k film or any III–V compound but AlN. For metals, ωB97M-V's barriers are 15 kJ/mol (29%) too low on average for eight exchanges on dissolved Al and Ga. Against nine etch rates of metals' oxides they are 44 (54%) too low, and order only 8 of 14 clear pairs rightly. In our own tests, three new searches in place of the one, with an earlier and less thorough way of following them up, moved 102 barriers by 4 kJ/mol (6%) on average, 13 of them by over 10, and by at most 26. Converging and vibrating the structures again in a triple-zeta basis on every atom moved 21 smaller cases' barriers by 1.2 kJ/mol (1.4%) on average, and by at most 4. The forces leave out the grid's response. Adding it, on a finer grid, moved 34 structures' free energies by 0.3 kJ/mol on average (0.4% of a typical barrier), and by at most 3.", "separate_reactants": {"about": "The zero of every level is the cluster alone at 1 mol/L, and the etchant together with its waters at 1 mol/L, each in the continuum. That leaves out the coming together of HF and H₃O⁺ from a dilute bath, whose free energy is +21 kJ/mol by ωB97M-V at 1 mol/L, from three waters round each. Its metal has taken up no more water there, so the other levels include any that it then binds.", "cluster": {"centre": "Sn2", "centre's_charge": 1.76, "centre's_neighbours": [{"atoms": "Sn2–O5", "group": "O(Sn), which leaves", "length_ang": 2.024, "bond_order": 0.64, "charge": -1.06, "hydrogen_bonds_accepted": 0}, {"atoms": "Sn2–C1", "group": "CH₃", "length_ang": 2.133, "bond_order": 0.83, "charge": -0.88, "angle_from_the_leaving_atom": 107}, {"atoms": "Sn2–C3", "group": "CH₃", "length_ang": 2.133, "bond_order": 0.84, "charge": -0.88, "angle_from_the_leaving_atom": 106}, {"atoms": "Sn2–O4", "group": "OH", "length_ang": 2.053, "bond_order": 0.6, "charge": -0.93, "hydrogen_bonds_accepted": 1, "angle_from_the_leaving_atom": 100}], "highest_filled_eV": -9.97, "lowest_empty_eV": 0.33}, "etchant_with_its_waters": {"molecules": "HF + H₃O⁺ + 3 H₂O", "highest_filled_eV": -12.274, "imaginary_modes_counted_as_real_per_cm": ["30i"]}}, "mechanism": "binding first: the metal takes a new group, beside its waters or in place of one, and the bond breaks afterwards", "lowest_path_found": [{"point": "the reactants' complex", "molecules": "Sn₂C₃H₁₈O₆²⁺ + F⁻ + 2 H₂O", "free_energy_at_25_C_kJ_per_mol": {"ωB97M-V": -62.6, "PBE0-D3(BJ)": -53.6, "r²SCAN-D4": -62.8, "LC-ωPBE-D3(BJ)": -56.0, "ωB97M-V in C-PCM": -69.8}, "energy_without_thermal_terms_by_ωB97M-V_kJ_per_mol": -145.9, "centre": "Sn6", "centre's_charge": 1.75, "centre's_neighbours": [{"atoms": "Sn6–O5", "group": "OH(Sn), which leaves", "length_ang": 2.098, "bond_order": 0.48, "charge": -0.85, "hydrogen_bonds_accepted": 0}, {"atoms": "Sn6–C7", "group": "CH₃", "length_ang": 2.122, "bond_order": 0.87, "charge": -0.84, "angle_from_the_leaving_atom": 111}, {"atoms": "Sn6–C8", "group": "CH₃", "length_ang": 2.118, "bond_order": 0.88, "charge": -0.85, "angle_from_the_leaving_atom": 107}, {"atoms": "Sn6–O9", "group": "OH₂", "length_ang": 2.227, "bond_order": 0.36, "charge": -0.75, "hydrogen_bonds_accepted": 0, "angle_from_the_leaving_atom": 87}, {"atoms": "Sn6–O12", "group": "OH₂", "length_ang": 2.336, "bond_order": 0.27, "charge": -0.75, "hydrogen_bonds_accepted": 0, "angle_from_the_leaving_atom": 78}]}, {"point": "saddle 1", "what": "Between the two ends of its descents, Sn6–F10 forms and H29 moves from F10 to O4.", "unstable_mode_per_cm": "42i", "that_mode_mostly_changes": ["Sn6–F10"], "free_energy_at_25_C_kJ_per_mol": {"ωB97M-V": -49.2, "PBE0-D3(BJ)": -25.7, "r²SCAN-D4": -45.6, "LC-ωPBE-D3(BJ)": -37.6, "ωB97M-V in C-PCM": -67.5}, "energy_without_thermal_terms_by_ωB97M-V_kJ_per_mol": -120.2, "centre": "Sn6", "centre's_charge": 1.73, "centre's_neighbours": [{"atoms": "Sn6–O5", "group": "OH(Sn), which leaves", "length_ang": 2.177, "bond_order": 0.4, "charge": -0.84, "hydrogen_bonds_accepted": 0}, {"atoms": "Sn6–C7", "group": "CH₃", "length_ang": 2.124, "bond_order": 0.86, "charge": -0.85, "angle_from_the_leaving_atom": 94}, {"atoms": "Sn6–C8", "group": "CH₃", "length_ang": 2.125, "bond_order": 0.86, "charge": -0.85, "angle_from_the_leaving_atom": 108}, {"atoms": "Sn6–O9", "group": "OH", "length_ang": 2.078, "bond_order": 0.53, "charge": -0.86, "hydrogen_bonds_accepted": 2, "angle_from_the_leaving_atom": 79}, {"atoms": "Sn6–F10", "group": "FH", "length_ang": 2.909, "bond_order": 0.07, "charge": -0.62, "hydrogen_bonds_accepted": 0, "angle_from_the_leaving_atom": 68}, {"atoms": "Sn6–O11", "group": "OH₂", "length_ang": 2.473, "bond_order": 0.2, "charge": -0.73, "hydrogen_bonds_accepted": 0, "angle_from_the_leaving_atom": 160}], "other_changing_bonds": [{"atoms": "O4–H29", "length_ang": 1.282, "bond_order": 0.36}, {"atoms": "F10–H29", "length_ang": 1.086, "bond_order": 0.46}]}, {"point": "intermediate 1", "what": "an intermediate with the bond whole, and a new group other than water on the metal", "molecules": "Sn₂C₃H₁₆O₅F⁺ + 3 H₂O", "free_energy_at_25_C_kJ_per_mol": {"ωB97M-V": -80.8, "PBE0-D3(BJ)": -65.7, "r²SCAN-D4": -76.7, "LC-ωPBE-D3(BJ)": -69.4, "ωB97M-V in C-PCM": -90.8}, "energy_without_thermal_terms_by_ωB97M-V_kJ_per_mol": -165.3, "centre": "Sn6", "centre's_charge": 1.78, "centre's_neighbours": [{"atoms": "Sn6–O5", "group": "OH(Sn), which leaves", "length_ang": 2.1, "bond_order": 0.47, "charge": -0.85, "hydrogen_bonds_accepted": 0}, {"atoms": "Sn6–C7", "group": "CH₃", "length_ang": 2.121, "bond_order": 0.86, "charge": -0.85, "angle_from_the_leaving_atom": 109}, {"atoms": "Sn6–C8", "group": "CH₃", "length_ang": 2.122, "bond_order": 0.86, "charge": -0.85, "angle_from_the_leaving_atom": 107}, {"atoms": "Sn6–O9", "group": "OH₂", "length_ang": 2.36, "bond_order": 0.26, "charge": -0.76, "hydrogen_bonds_accepted": 0, "angle_from_the_leaving_atom": 81}, {"atoms": "Sn6–F10", "group": "F", "length_ang": 2.1, "bond_order": 0.38, "charge": -0.67, "hydrogen_bonds_accepted": 1, "angle_from_the_leaving_atom": 86}]}, {"point": "saddle 2", "what": "Between the two ends of its descents, Sn6–O14 forms and Sn6–O5 breaks.", "unstable_mode_per_cm": "35i", "that_mode_mostly_changes": ["O5–Sn6"], "free_energy_at_25_C_kJ_per_mol": {"ωB97M-V": -49.1, "PBE0-D3(BJ)": -22.3, "r²SCAN-D4": -40.0, "LC-ωPBE-D3(BJ)": -32.8, "ωB97M-V in C-PCM": -64.9}, "energy_without_thermal_terms_by_ωB97M-V_kJ_per_mol": -121.6, "centre": "Sn6", "centre's_charge": 1.75, "centre's_neighbours": [{"atoms": "Sn6–O5", "group": "OH(Sn), which leaves", "length_ang": 2.863, "bond_order": 0.09, "charge": -0.88, "hydrogen_bonds_accepted": 1}, {"atoms": "Sn6–C7", "group": "CH₃", "length_ang": 2.122, "bond_order": 0.85, "charge": -0.84, "angle_from_the_leaving_atom": 80}, {"atoms": "Sn6–C8", "group": "CH₃", "length_ang": 2.12, "bond_order": 0.85, "charge": -0.84, "angle_from_the_leaving_atom": 88}, {"atoms": "Sn6–O9", "group": "OH₂", "length_ang": 2.54, "bond_order": 0.17, "charge": -0.77, "hydrogen_bonds_accepted": 0, "angle_from_the_leaving_atom": 73}, {"atoms": "Sn6–F10", "group": "F", "length_ang": 2.064, "bond_order": 0.43, "charge": -0.71, "hydrogen_bonds_accepted": 0, "angle_from_the_leaving_atom": 139}, {"atoms": "Sn6–O12", "group": "OH₂", "length_ang": 2.409, "bond_order": 0.23, "charge": -0.75, "hydrogen_bonds_accepted": 0, "angle_from_the_leaving_atom": 58}, {"atoms": "Sn6–O14", "group": "OH₂", "length_ang": 2.389, "bond_order": 0.24, "charge": -0.71, "hydrogen_bonds_accepted": 0, "angle_from_the_leaving_atom": 144}], "other_imaginary_modes_counted_as_real_per_cm": ["4i"]}, {"point": "the products' complex", "molecules": "SnC₂H₁₂O₃F⁺ + SnCH₈O₄ + H₂O", "free_energy_at_25_C_kJ_per_mol": {"ωB97M-V": -69.5, "PBE0-D3(BJ)": -48.1, "r²SCAN-D4": -64.4, "LC-ωPBE-D3(BJ)": -55.3, "ωB97M-V in C-PCM": -75.6}, "energy_without_thermal_terms_by_ωB97M-V_kJ_per_mol": -141.2, "centre": "Sn6", "centre's_charge": 1.75, "centre's_neighbours": [{"atoms": "Sn6–O5", "group": "OH(Sn), which leaves", "length_ang": 4.099, "bond_order": 0, "charge": -0.89, "hydrogen_bonds_accepted": 1}, {"atoms": "Sn6–C7", "group": "CH₃", "length_ang": 2.119, "bond_order": 0.86, "charge": -0.84}, {"atoms": "Sn6–C8", "group": "CH₃", "length_ang": 2.119, "bond_order": 0.86, "charge": -0.85}, {"atoms": "Sn6–O9", "group": "OH₂", "length_ang": 2.499, "bond_order": 0.19, "charge": -0.74, "hydrogen_bonds_accepted": 0}, {"atoms": "Sn6–F10", "group": "F", "length_ang": 2.101, "bond_order": 0.38, "charge": -0.64, "hydrogen_bonds_accepted": 2}, {"atoms": "Sn6–O11", "group": "OH₂", "length_ang": 2.458, "bond_order": 0.21, "charge": -0.73, "hydrogen_bonds_accepted": 0}, {"atoms": "Sn6–O13", "group": "OH₂", "length_ang": 2.201, "bond_order": 0.38, "charge": -0.74, "hydrogen_bonds_accepted": 0}]}], "barrier": {"at_25_C_kJ_per_mol": {"ωB97M-V": 31.7, "PBE0-D3(BJ)": 43.4, "r²SCAN-D4": 36.7, "LC-ωPBE-D3(BJ)": 36.6, "ωB97M-V in C-PCM": 25.9}, "range_over_the_methods_kJ_per_mol": 17.5, "that_range_as_percent_of_ωB97M-V's_barrier": 55, "by_ωB97M-V_it_runs": "from intermediate 1 to saddle 2", "its_parts_by_ωB97M-V_kJ_per_mol": {"energy_in_a_vacuum": 91.5, "the_continuum": -47.8, "zero_point_energy": -5.8, "thermal_enthalpy": 3.3, "minus_T_times_entropy": -9.6}, "the_same_rise_by_the_structures'_B3LYP-D4_kJ_per_mol": 49.9}, "rates": [{"celsius": 25, "barrier_by_ωB97M-V_kJ_per_mol": 31.7, "log10_of_the_rate_per_second_with_1_mol_per_L_of_etchant_with_its_parts_together": {"ωB97M-V": 7.2, "PBE0-D3(BJ)": 5.2, "r²SCAN-D4": 6.4, "LC-ωPBE-D3(BJ)": 6.4, "ωB97M-V in C-PCM": 8.3}}, {"celsius": 80, "barrier_by_ωB97M-V_kJ_per_mol": 30.1, "log10_of_the_rate_per_second_with_1_mol_per_L_of_etchant_with_its_parts_together": {"ωB97M-V": 8.4, "PBE0-D3(BJ)": 6.7, "r²SCAN-D4": 7.7, "LC-ωPBE-D3(BJ)": 7.7, "ωB97M-V in C-PCM": 9.3}}], "other_minima": [{"point": "intermediate 2", "what": "an intermediate with the bond whole, and a new group other than water on the metal", "molecules": "Sn₂C₃H₁₆O₅F⁺ + 3 H₂O", "free_energy_at_25_C_kJ_per_mol": {"ωB97M-V": -77.5, "PBE0-D3(BJ)": -63.8, "r²SCAN-D4": -72.5, "LC-ωPBE-D3(BJ)": -67.8, "ωB97M-V in C-PCM": -92.9}, "energy_without_thermal_terms_by_ωB97M-V_kJ_per_mol": -158.3, "centre": "Sn6", "centre's_charge": 1.76, "centre's_neighbours": [{"atoms": "Sn6–O5", "group": "O(Sn), which leaves", "length_ang": 2.022, "bond_order": 0.62, "charge": -1.0, "hydrogen_bonds_accepted": 1}, {"atoms": "Sn6–C7", "group": "CH₃", "length_ang": 2.127, "bond_order": 0.84, "charge": -0.87, "angle_from_the_leaving_atom": 115}, {"atoms": "Sn6–C8", "group": "CH₃", "length_ang": 2.127, "bond_order": 0.85, "charge": -0.86, "angle_from_the_leaving_atom": 108}, {"atoms": "Sn6–O9", "group": "OH₂", "length_ang": 2.491, "bond_order": 0.19, "charge": -0.71, "hydrogen_bonds_accepted": 1, "angle_from_the_leaving_atom": 79}, {"atoms": "Sn6–F10", "group": "F", "length_ang": 2.111, "bond_order": 0.38, "charge": -0.66, "hydrogen_bonds_accepted": 1, "angle_from_the_leaving_atom": 89}], "imaginary_modes_counted_as_real_per_cm": ["16i"]}], "ways_into_side_wells": [{"from": "intermediate 1", "to": "intermediate 2", "point": "saddle 3", "what": "Between the two ends of its descents, H32 moves from O14 to O9 and H36 moves from O5 to O14.", "unstable_mode_per_cm": "527i", "that_mode_mostly_changes": ["O14–H32", "O9–H32"], "free_energy_at_25_C_kJ_per_mol": {"ωB97M-V": -40.7, "PBE0-D3(BJ)": -37.0, "r²SCAN-D4": -51.1, "LC-ωPBE-D3(BJ)": -36.5, "ωB97M-V in C-PCM": -51.2}, "energy_without_thermal_terms_by_ωB97M-V_kJ_per_mol": -112.5, "centre": "Sn6", "centre's_charge": 1.78, "centre's_neighbours": [{"atoms": "Sn6–O5", "group": "OH(Sn), which leaves", "length_ang": 2.109, "bond_order": 0.48, "charge": -0.87, "hydrogen_bonds_accepted": 0}, {"atoms": "Sn6–C7", "group": "CH₃", "length_ang": 2.122, "bond_order": 0.85, "charge": -0.86, "angle_from_the_leaving_atom": 113}, {"atoms": "Sn6–C8", "group": "CH₃", "length_ang": 2.124, "bond_order": 0.85, "charge": -0.86, "angle_from_the_leaving_atom": 108}, {"atoms": "Sn6–O9", "group": "OH₂", "length_ang": 2.307, "bond_order": 0.29, "charge": -0.78, "hydrogen_bonds_accepted": 1, "angle_from_the_leaving_atom": 78}, {"atoms": "Sn6–F10", "group": "F", "length_ang": 2.132, "bond_order": 0.36, "charge": -0.66, "hydrogen_bonds_accepted": 1, "angle_from_the_leaving_atom": 84}], "other_changing_bonds": [{"atoms": "O5–H36", "length_ang": 1.06, "bond_order": 0.6}, {"atoms": "O9–H32", "length_ang": 1.134, "bond_order": 0.51}, {"atoms": "O14–H32", "length_ang": 1.307, "bond_order": 0.35}, {"atoms": "O14–H36", "length_ang": 1.456, "bond_order": 0.24}]}, {"from": "the reactants' complex", "to": "intermediate 2", "point": "saddle 4", "what": "Between the two ends of its descents, Sn6–F10 forms and H36 moves from F10 to O3.", "unstable_mode_per_cm": "107i", "that_mode_mostly_changes": ["Sn6–F10", "O3–H36", "F10–H36"], "free_energy_at_25_C_kJ_per_mol": {"ωB97M-V": -34.5, "PBE0-D3(BJ)": -20.3, "r²SCAN-D4": -37.9, "LC-ωPBE-D3(BJ)": -26.1, "ωB97M-V in C-PCM": -56.5}, "energy_without_thermal_terms_by_ωB97M-V_kJ_per_mol": -107.0, "centre": "Sn6", "centre's_charge": 1.73, "centre's_neighbours": [{"atoms": "Sn6–O5", "group": "O(Sn), which leaves", "length_ang": 2.015, "bond_order": 0.63, "charge": -0.99, "hydrogen_bonds_accepted": 1}, {"atoms": "Sn6–C7", "group": "CH₃", "length_ang": 2.128, "bond_order": 0.85, "charge": -0.87, "angle_from_the_leaving_atom": 103}, {"atoms": "Sn6–C8", "group": "CH₃", "length_ang": 2.133, "bond_order": 0.84, "charge": -0.86, "angle_from_the_leaving_atom": 121}, {"atoms": "Sn6–F10", "group": "FH", "length_ang": 2.791, "bond_order": 0.09, "charge": -0.63, "hydrogen_bonds_accepted": 0, "angle_from_the_leaving_atom": 72}, {"atoms": "Sn6–O11", "group": "OH", "length_ang": 2.105, "bond_order": 0.49, "charge": -0.87, "hydrogen_bonds_accepted": 2, "angle_from_the_leaving_atom": 86}], "other_changing_bonds": [{"atoms": "O3–H36", "length_ang": 1.242, "bond_order": 0.4}, {"atoms": "F10–H36", "length_ang": 1.117, "bond_order": 0.43}], "other_imaginary_modes_counted_as_real_per_cm": ["23i"]}], "net_reaction": {"about": "That bond's reaction with the neutral reagent, between separate molecules in the continuum with no explicit water, each at 1 mol/L but for water, which is pure. Against eight measured equilibria, ωB97M-V's net reactions are 28 kJ/mol (109%) too favourable for the four in which HF replaces a borate's OH, and 6 (47%) off on average for the rest. Against the NBS tables (Wagman et al., J. Phys. Chem. Ref. Data 11, Suppl. 2, 1982), ωB97M-V in SMD hydrates a lone HF 14 kJ/mol (43%) too weakly, and a water 4 kJ/mol (16%) too strongly, which by itself makes the side with HF too high.", "smiles": "F + [CH3][Sn]([CH3])([OH])[O][Sn]([CH3])([OH])[OH] >> [CH3][Sn]([CH3])([OH])[F] + [CH3][Sn]([OH])([OH])[OH]", "free_energy_at_25_C_kJ_per_mol": {"ωB97M-V": -50.5, "PBE0-D3(BJ)": -47.9, "r²SCAN-D4": -50.7, "LC-ωPBE-D3(BJ)": -50.4, "CCSD(T)": -41.8, "ωB97M-V in C-PCM": -45.0}, "energy_without_thermal_terms_by_ωB97M-V_kJ_per_mol": -29.8}, "other_saddles_or_held_points": {"about": "These are the structures' own B3LYP-D4 energies, with no thermal terms, above the reactants' complex. None is on the paths above.", "list": [{"between": ["intermediate 1", "an intermediate with the bond whole, and a new group other than water on the metal"], "is_a_saddle": true, "energy_kJ_per_mol": 33.8, "changing_bonds_ang": ["O–Sn 2.53", "O–H 1.22", "O–H 1.20"]}, {"between": ["intermediate 1", "an intermediate with the bond whole, and a new group other than water on the metal"], "is_a_saddle": true, "energy_kJ_per_mol": 43.2, "changing_bonds_ang": ["O–H 1.47", "Sn–F 2.42", "O–H 1.55", "F–H 1.14", "O–H 1.05", "O–H 1.21", "O–H 1.03"]}]}, "starts_in_the_search": 10364, "series": ["Sn(OH)–OSn(OH)₂CH₃, with OH or CH₃ on the centre, in which what changes is the number of CH₃ groups on the centre", "Sn(CH₃)₂(OH)–OSn(OH)₂CH₃ with each etchant"], "structures_ang": {"the separate cluster": ["C -0.303 2.762 0.240", "Sn -0.181 1.113 -1.106", "C -0.984 0.934 -3.074", "O 1.833 0.722 -1.176", "O -0.809 -0.524 -0.095", "Sn 0.174 -1.406 1.383", "C -0.379 -3.389 1.895", "O -0.074 -0.210 2.993", "O 2.107 -1.168 0.878", "H 0.204 2.470 1.172", "H 0.192 3.637 -0.204", "H -1.360 2.987 0.442", "H -2.081 0.984 -3.017", "H -0.669 -0.034 -3.487", "H -0.601 1.756 -3.695", "H 2.083 0.279 -2.002", "H 0.272 -3.721 2.714", "H -1.430 -3.380 2.215", "H -0.246 -4.025 1.010", "H 0.105 0.718 2.768", "H 2.148 -0.506 0.146"], "the reactants' complex": ["C 1.149 -3.292 1.966", "Sn 1.249 -1.552 0.752", "O 2.736 -0.221 0.543", "O 1.380 -2.273 -1.183", "O -0.436 -0.508 0.169", "Sn -0.837 0.582 -1.578", "C 0.958 0.988 -2.634", "C -2.942 0.762 -1.730", "O -0.576 2.412 -0.336", "F -1.623 0.141 2.273", "O 1.897 2.372 0.613", "O -0.827 -1.614 -2.376", "O -2.270 2.566 1.691", "O 0.854 -0.241 2.665", "H 1.448 -4.150 1.349", "H 1.827 -3.154 2.818", "H 0.110 -3.390 2.305", "H 3.198 -0.365 -0.300", "H 1.630 -3.210 -1.192", "H 0.908 0.509 -3.620", "H 1.783 0.569 -2.044", "H 1.067 2.076 -2.730", "H -3.280 0.231 -2.630", "H -3.376 0.309 -0.829", "H -3.198 1.829 -1.786", "H 0.341 2.441 0.074", "H -2.106 1.624 1.982", "H 1.969 2.655 1.537", "H -1.011 -0.230 0.967", "H 2.209 1.430 0.607", "H -0.774 -1.672 -3.344", "H 0.037 -2.003 -2.014", "H -3.197 2.595 1.410", "H -1.238 2.522 0.412", "H 1.074 -0.699 3.492", "H -0.132 -0.040 2.700"], "saddle 1": ["C -2.449 1.286 -2.888", "Sn -0.700 0.462 -1.983", "O 0.683 0.050 -3.429", "O -1.325 -1.565 -1.844", "O 0.742 -0.134 -0.578", "Sn 0.626 -1.017 1.408", "C 2.648 -1.667 1.413", "C -1.340 -1.778 1.679", "O 0.372 0.994 1.863", "F 0.153 -2.996 -0.671", "O 0.807 -1.259 3.863", "O 0.376 2.460 -1.843", "O 1.586 2.904 0.446", "O -1.553 1.236 0.047", "H -3.326 0.809 -2.432", "H -2.461 2.369 -2.715", "H -2.406 1.064 -3.963", "H 0.344 -0.615 -4.047", "H -2.245 -1.683 -1.558", "H 2.994 -1.748 0.374", "H 3.241 -0.920 1.958", "H 2.704 -2.641 1.917", "H -1.915 -1.616 0.761", "H -1.786 -1.225 2.516", "H -1.280 -2.849 1.911", "H 0.155 1.149 2.796", "H 1.212 2.193 1.037", "H 1.594 -0.846 4.255", "H -0.545 -2.355 -1.204", "H -1.981 2.104 -0.030", "H 1.012 2.591 -2.565", "H 0.883 2.625 -0.982", "H 1.481 -0.519 -1.077", "H 2.539 2.731 0.405", "H -0.896 1.300 0.802", "H 0.055 -0.896 4.360"], "intermediate 1": ["C -2.655 1.716 -0.541", "Sn -0.571 1.468 -0.857", "O 0.588 2.056 -2.393", "O -1.072 -0.216 -2.356", "O 0.449 -0.036 0.122", "Sn 0.342 -0.624 2.135", "C 2.119 -1.660 2.653", "C -1.374 0.300 2.976", "O 1.412 1.461 2.410", "F -0.657 -2.331 1.429", "O -1.177 -2.595 -1.129", "O 0.333 2.790 0.460", "O 1.542 -1.859 -1.422", "O 1.392 -0.193 -3.636", "H -3.040 0.755 -0.177", "H -2.795 2.508 0.205", "H -3.117 1.982 -1.500", "H 1.172 2.777 -2.105", "H -1.209 -1.094 -1.902", "H 1.844 -2.564 3.213", "H 2.627 -1.931 1.717", "H 2.755 -1.004 3.261", "H -2.180 -0.442 3.048", "H -1.664 1.122 2.308", "H -1.114 0.692 3.968", "H 1.038 2.067 1.686", "H 0.886 -0.725 -0.478", "H -0.329 -0.366 -2.984", "H -1.857 -3.265 -1.292", "H 0.726 -2.389 -1.517", "H -0.274 3.493 0.741", "H 2.371 1.428 2.264", "H -1.063 -2.536 -0.146", "H 1.624 -1.378 -2.275", "H 1.624 -0.145 -4.575", "H 1.302 0.737 -3.310"], "saddle 2": ["C 0.413 3.943 0.977", "Sn 0.216 1.830 1.079", "O -1.396 0.917 1.883", "O 0.709 1.978 3.402", "O -0.327 1.187 -0.805", "Sn -0.454 -1.523 -1.717", "C 0.102 -0.554 -3.521", "C -0.712 -2.108 0.304", "O 1.953 -1.095 -1.029", "F -1.820 -2.834 -2.541", "O -0.520 -0.310 4.129", "O -2.417 -0.144 -1.497", "O 1.820 0.604 1.011", "O 0.843 -3.470 -2.203", "H 1.374 4.219 1.430", "H -0.421 4.386 1.538", "H 0.374 4.240 -0.079", "H -1.900 0.453 1.196", "H 1.652 2.082 3.608", "H 0.695 0.338 -3.290", "H -0.818 -0.283 -4.055", "H 0.694 -1.267 -4.111", "H -1.786 -2.095 0.529", "H -0.170 -1.417 0.958", "H -0.308 -3.124 0.398", "H 2.376 -1.911 -0.721", "H 1.947 -0.489 -0.236", "H 0.404 1.155 3.869", "H -2.827 0.091 -2.345", "H 0.087 1.707 -1.511", "H 1.660 -3.301 -2.700", "H -1.018 -0.027 3.321", "H -1.154 -0.250 4.859", "H 2.278 0.501 1.860", "H 0.316 -4.066 -2.762", "H -1.861 0.638 -1.225"], "the products' complex": ["C 3.446 -1.533 3.040", "Sn 1.892 -1.710 1.603", "O 2.063 -1.370 -0.382", "O 0.038 -2.608 -1.662", "O -0.077 -1.396 2.028", "Sn -1.238 1.210 -0.915", "C -1.637 2.090 0.971", "C -1.318 0.714 -2.973", "O -3.726 1.013 -1.035", "F 0.853 1.141 -0.720", "O -0.893 3.519 -1.685", "O 1.763 -3.736 1.383", "O -1.347 -0.868 -0.200", "O 1.750 0.717 1.719", "H 3.749 -2.545 3.339", "H 3.057 -0.969 3.898", "H 4.283 -0.996 2.575", "H 1.760 -0.469 -0.615", "H 0.874 -2.231 -1.274", "H -2.023 1.306 1.637", "H -2.381 2.886 0.841", "H -0.697 2.499 1.362", "H -1.914 1.471 -3.499", "H -1.781 -0.276 -3.068", "H -0.289 0.697 -3.357", "H -4.104 1.029 -1.930", "H -0.900 -1.038 0.692", "H 0.080 -2.410 -2.610", "H -0.926 -1.530 -0.824", "H -0.364 3.608 -2.495", "H 2.621 1.130 1.834", "H -0.472 4.109 -1.038", "H -0.478 -2.214 2.365", "H -4.215 1.691 -0.540", "H 1.145 -3.984 0.679", "H 1.406 1.057 0.857"], "intermediate 2": ["C 2.536 -1.872 2.038", "Sn 0.759 -1.575 0.923", "O -0.899 -2.694 0.981", "O -0.267 -0.387 2.469", "O 0.585 -0.116 -0.405", "Sn -0.617 0.025 -2.026", "C -2.567 -0.784 -1.766", "C 0.269 1.389 -3.396", "O -1.385 1.990 -0.702", "F 0.243 -1.744 -2.793", "O -2.487 0.690 1.508", "O 1.393 -2.942 -0.829", "O 1.252 1.698 3.082", "O 1.068 2.329 0.439", "H 2.300 -2.549 2.870", "H 2.857 -0.892 2.414", "H 3.293 -2.311 1.376", "H -0.863 -3.404 0.322", "H 0.290 0.387 2.785", "H -2.602 -1.268 -0.782", "H -2.750 -1.520 -2.561", "H -3.303 0.030 -1.818", "H -0.498 2.093 -3.745", "H 0.686 0.827 -4.243", "H 1.065 1.930 -2.865", "H -1.856 2.681 -1.194", "H 1.010 -2.559 -1.672", "H -1.127 0.016 2.138", "H -2.881 1.335 2.115", "H 0.820 2.364 3.638", "H 2.355 -2.988 -0.958", "H -0.572 2.409 -0.325", "H -2.189 1.215 0.730", "H 1.248 2.074 2.166", "H 1.800 2.747 -0.039", "H 1.034 1.377 0.125"], "saddle 3": ["C 2.562 -1.907 2.052", "Sn 0.777 -1.649 0.945", "O -0.846 -2.784 0.775", "O -0.265 -0.422 2.431", "O 0.619 -0.121 -0.401", "Sn -0.657 0.144 -2.060", "C -2.547 -0.783 -1.791", "C 0.338 1.419 -3.436", "O -1.250 1.914 -0.705", "F 0.274 -1.642 -2.760", "O -2.442 0.685 1.440", "O 1.415 -2.853 -0.847", "O 1.232 1.652 2.978", "O 0.855 2.221 0.445", "H 2.297 -2.415 2.988", "H 2.965 -0.906 2.249", "H 3.255 -2.509 1.451", "H -1.548 -2.475 1.370", "H 0.300 0.356 2.747", "H -2.527 -1.297 -0.822", "H -2.706 -1.503 -2.605", "H -3.323 -0.007 -1.798", "H -0.305 2.286 -3.641", "H 0.545 0.862 -4.359", "H 1.275 1.745 -2.964", "H -1.630 2.675 -1.170", "H 1.014 -2.449 -1.682", "H -1.119 -0.010 2.083", "H -2.821 1.343 2.042", "H 0.821 2.317 3.550", "H 2.377 -2.874 -0.982", "H -0.297 2.222 -0.174", "H -2.112 1.199 0.662", "H 1.129 1.995 2.038", "H 1.504 2.740 -0.051", "H 0.843 0.833 0.003"], "saddle 4": ["C -3.004 -0.521 2.035", "Sn -1.117 -0.167 1.129", "O -0.144 -2.008 1.589", "O -1.688 1.972 0.546", "O 0.557 0.305 0.186", "Sn 1.496 -0.674 -1.304", "C 3.282 0.449 -1.580", "C 1.128 -2.747 -1.650", "O -1.866 -0.825 -0.928", "F 2.158 -1.936 1.096", "O -0.008 0.099 -2.557", "O -0.193 0.778 2.963", "O -0.722 2.568 -1.824", "O 1.972 1.781 1.837", "H -3.201 -1.600 1.980", "H -2.946 -0.188 3.080", "H -3.764 0.046 1.483", "H -0.379 -2.405 2.442", "H -1.352 2.234 -0.372", "H 3.021 1.515 -1.543", "H 3.723 0.194 -2.554", "H 3.982 0.200 -0.771", "H 0.894 -2.865 -2.717", "H 0.270 -3.054 -1.037", "H 2.018 -3.330 -1.381", "H -2.790 -0.591 -1.115", "H -1.373 2.930 -2.444", "H -2.643 2.145 0.552", "H 0.644 1.278 2.718", "H -0.456 1.682 -2.198", "H -0.772 1.402 3.433", "H -1.300 -0.459 -1.680", "H 0.026 -0.214 -3.475", "H 1.548 1.284 1.077", "H 1.917 2.719 1.597", "H 1.081 -1.996 1.386"]}, "run_times": ["search by a learned potential (OrbMol-v2) plus a model of solvation (36 atoms): 1,153 s on 32 vCPUs (AMD EPYC).", "convergence of saddles, with the descents to their ends, by B3LYP-D4 in C-PCM water, in PySCF, 16 runs (36 atoms): 536 to 2,183 s each on 16 vCPUs (AMD EPYC, Intel Xeon).", "relaxation of the lowest candidates by B3LYP-D4 in C-PCM water, in PySCF, 6 runs (36 atoms): 557 to 932 s each on 16 vCPUs (AMD EPYC, Intel Xeon).", "search by a learned potential (OrbMol-v2) plus a model of solvation, 7 runs (11 to 36 atoms): 76 to 2,406 s each on 16 vCPUs (AMD EPYC, Intel Xeon).", "vibrations by B3LYP-D4 in C-PCM water, in PySCF, 11 runs (36 atoms): 1,369 to 2,019 s each on 32 vCPUs (AMD EPYC, Intel Xeon).", "def2-TZVPD single points in PySCF, in four functionals in SMD water, and in ωB97M-V also in C-PCM and a vacuum, 16 runs (36 atoms): 1,176 to 1,707 s each on 8 vCPUs (AMD EPYC, Intel Xeon).", "relaxation of the lowest candidates by B3LYP-D4 in C-PCM water, in PySCF (21 atoms): 451 s on 8 vCPUs (AMD EPYC).", "vibrations by B3LYP-D4 in C-PCM water, in PySCF (21 atoms): 457 s on 16 vCPUs (AMD EPYC).", "relaxation of the lowest candidates by B3LYP-D4 in C-PCM water, in PySCF, 8 runs (2 to 15 atoms): 12 to 165 s each on 4 vCPUs (AMD EPYC, Intel Xeon).", "vibrations by B3LYP-D4 in C-PCM water, in PySCF, 4 runs (2 to 15 atoms): 7 to 311 s each on 4 vCPUs (AMD EPYC, Intel Xeon).", "search by a learned potential (OrbMol-v2) plus a model of solvation (2 atoms): 11 s on 4 vCPUs (AMD EPYC).", "def2-TZVPD single points in PySCF, in four functionals in SMD water, and in ωB97M-V also in C-PCM and a vacuum, 5 runs (2 to 21 atoms): 11 to 450 s each on 4 vCPUs (AMD EPYC, Intel Xeon)."]}